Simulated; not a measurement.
{"formula": "Tl3Np2TiS6", "space_group": "C2/m", "property": "effective masses", "method": {"name": "r²SCAN without spin–orbit coupling or phonons, as the bare bands' conductivity masses, averaged over each edge's carriers at 300 K", "program": "The DFT code and BoltzTraP2 26.3.1", "known_error": "We have no test on magnets or on f bands, whose masses depend strongly on the functional."}, "notes": ["A carrier's mass is the harmonic mean over directions.", "The distance to the next band is the least at one k-point, among the states within 0.1 eV of the edge.", "A density-of-states mass is that of one band with both spins which would hold as many carriers.", "The moments are held in their order, which a real crystal may have lost at 300 K. Another order, even of nearly the same energy, can halve or double a heavy mass.", "In reality an actinide's 5f bands are much changed by spin–orbit coupling and by correlation, which are left out, so the figures for any edge that is made of them are only a rough guide.", "Coordinates of k are in the reciprocal axes of the conventional cell.", "The remaining notes are on the crystal's structure and ground state.", "A partly filled 5f shell has several states in r²SCAN, and a calculation can end in one that is up to 0.1 eV per atom above the lowest, with another gap and another ranking of the magnetic orders.", "The ground state's moments on neptunium are the spins alone, without the orbital moments that spin–orbit coupling brings. The real moments on neptunium, and their order, may be quite different, or they may vanish.", "r²SCAN puts the filled 5f levels of neptunium too high and the empty ones too low, so the real gap may be much wider than r²SCAN's.", "The ground state's two gaps alone don't show whether spin–orbit coupling has inverted the bands.", "With spin–orbit coupling a gap in r²SCAN is usually too narrow, unless the bands are inverted, so it needn't be nearer the real one than the gap without.", "r²SCAN can choose the wrong magnetic order, or give one to a crystal that really has none."], "caution": "Some of these results are doubtful; see the notes after them.", "structure": {"cell": {"a": 6.92, "b": 11.859, "c": 7.808, "beta": 106.28}, "sites": [["Tl", "2a", 0, 0, 0], ["Tl", "4g", 0, 0.3309, 0], ["Np", "4h", 0, 0.1694, 0.5], ["Ti", "2d", 0, 0.5, 0.5], ["S", "4i", 0.2611, 0, 0.6962], ["S", "8j", 0.221, 0.3452, 0.6951]], "relaxed_in": "r²SCAN", "starting_structure": "a calculated one from the Alexandria database"}, "values": {"electron_mass_mₑ": 1.0, "electron_masses_by_direction_mₑ": {"along a": 0.43, "along b": 2.3, "normal to the ab plane": 3.7}, "electron_density_of_states_mass_mₑ": 1.5, "effective_density_of_conduction_states_at_300_K_per_cm3": 4.8e+19, "conduction_bottom_at": "zone-boundary point k = (0.5, 0.5, 0)", "distance_to_the_next_conduction_band_of_its_spin_eV": 0.1, "distance_to_the_conduction_bottom_of_the_other_spin_eV": 0.41, "hole_mass_mₑ": 2.2, "hole_masses_by_direction_mₑ": {"at 4° from the normal to the bc plane": 1.3, "along b": 2.7, "at 4° from c": 4.6}, "hole_density_of_states_mass_mₑ": 1.8, "effective_density_of_valence_states_at_300_K_per_cm3": 5.9e+19, "valence_top_at": "zone-boundary point k = (0, 0, 0.5)", "distance_to_the_next_valence_band_of_its_spin_eV": 0.03, "distance_to_the_valence_top_of_the_other_spin_eV": 1.17}, "ground_state": {"method": "r²SCAN", "program": "dft", "energy_above_hull_meV_per_atom": 43, "magnetic_order": "ferromagnetic", "kind_of_order_is_decided_in_this_method": false}, "notes_on_the_results": {"notes": ["Spin–orbit coupling, which is left out, takes much of r²SCAN's gap, so the real masses may be far from these, and even several times lighter.", "HSE06 puts the conduction bottom near k = (0.7, 0, −0.46), so the electrons' masses may differ from these.", "The gap of these bands, 0.28 eV, is well under HSE06's, 1.21, so their edges may be other states than the real ones, or have other shapes.", "The real crystal may be a metal, without these band edges.", "The remaining notes are on the crystal's structure and ground state.", "The magnetic order is undecided, since the lowest states are too close to rank with confidence."]}, "run_times": {"this_property": ["r²SCAN single point with band energies, 6 runs (12 atoms, 160 k-points, spin-polarised): from 52 s (bands at 265 k-points) to 1.8 min (bands at 106 k-points) on 16 vCPUs, summing to 7.3 min.", "BoltzTraP2, band interpolation and Boltzmann transport (12 atoms, 8 bands, 669 irreducible k-points): 33 s on 4 vCPUs (AMD EPYC).", "Together these used 2.0 vCPU-hours."]}}